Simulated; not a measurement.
{"formula": "Rb3Sr2USe6", "space_group": "C2/m", "property": "electric field gradients and quadrupole couplings", "method": {"name": "r²SCAN+rVV10", "program": "dft", "known_error": "In our tests on 74 crystals, none a known magnet or with a U, 83 quadrupole couplings lay typically 10% from the measured ones, but small ones can be far off, and in four salts with nearly degenerate d orbitals Fe's Mössbauer splittings were mostly 1.6 to 3 times too large."}, "notes": ["The gradients are for atoms at rest. Vzz is the tensor's principal value of largest size. A coupling is the size of eQVzz/h, for the isotope's tabulated quadrupole moment Q (Stone, IAEA, INDC(NDS)-0833, 2021). A site's number counts its element's sites in the structure's order.", "Spin–orbit coupling is left out, which can move the gradients at and beside U. In our tests it moved some heavy elements' by next to nothing, and Bi's in Bi₂Se₃ by over half.", "The gradients are those of the magnetic state, whose order, uneven filling of the orbitals or slight distortion can give a site a gradient or an asymmetry that the structure's symmetry forbids. Where it makes a site's atoms differ, the largest is given. An NQR line leaves out the hyperfine field of that order, which would split it.", "The remaining notes are on the crystal's structure and ground state.", "A partly filled 5f shell has several states in r²SCAN, and a calculation can end in one that is up to 0.1 eV per atom above the lowest, with another gap and another ranking of the magnetic orders.", "The ground state's moments on uranium are the spins alone, without the orbital moments that spin–orbit coupling brings. The real moments on uranium, and their order, may be quite different, or they may vanish.", "r²SCAN puts the filled 5f levels of uranium too high and the empty ones too low, so the real gap may be much wider than r²SCAN's.", "With spin–orbit coupling a gap in r²SCAN+rVV10 is usually too narrow, so it needn't be nearer the real one than the gap without.", "r²SCAN+rVV10 can choose the wrong magnetic order, or give one to a crystal that really has none."], "caution": "The crystal's structure or ground state is in some doubt; see the notes after the results.", "values": {"sites": {"Rb1": {"Vzz_1e21_V_per_m2": -5.67, "asymmetry": 0.35, "Vzz_axis": "at 37° to its shortest bond (to Se)", "isotope": "87Rb", "quadrupole_coupling_size_MHz": 18.3, "highest_NQR_line_MHz": 9.32}, "Rb2": {"Vzz_1e21_V_per_m2": -4.43, "asymmetry": 0.06, "Vzz_axis": "along c", "isotope": "87Rb", "quadrupole_coupling_size_MHz": 14.3, "highest_NQR_line_MHz": 7.15}, "Sr": {"Vzz_1e21_V_per_m2": 2.42, "asymmetry": 0.13, "isotope": "87Sr", "quadrupole_coupling_size_MHz": 17.8, "highest_NQR_line_MHz": 2.97}, "U": {"Vzz_1e21_V_per_m2": null}, "Se1": {"Vzz_1e21_V_per_m2": 3.63, "asymmetry": 0.23}, "Se2": {"Vzz_1e21_V_per_m2": 3.69, "asymmetry": 0.24}}}, "structure": {"cell": {"a": 7.615, "b": 13.169, "c": 8.246, "beta": 107.94}, "sites": [["Rb", "2a", 0, 0, 0], ["Rb", "4g", 0, 0.3257, 0], ["Sr", "4h", 0, 0.1659, 0.5], ["U", "2d", 0, 0.5, 0.5], ["Se", "4i", 0.2683, 0, 0.704], ["Se", "8j", 0.2181, 0.349, 0.7016]], "relaxed_in": "r²SCAN+rVV10", "starting_structure": "a calculated one from the Alexandria database"}, "ground_state": {"method": "r²SCAN+rVV10", "program": "dft", "energy_above_hull_meV_per_atom": 0, "magnetic_order": "antiferromagnetic"}, "notes_on_the_results": {"notes": ["In 10²¹ V/m², Vzz comes out as +2.53 (asymmetry 0.05) at U. That isn't given as a value, since the f shell may be partly filled, and this calculation can't be relied on for which of its orbitals are filled.", "The remaining notes are on the crystal's structure and ground state.", "The spins lie 7.6 Å or more apart and hardly couple, so they would be paramagnetic at all but the lowest temperatures.", "The ground state's band edges weren't searched for again with spin–orbit coupling, so its gap with that may be too wide."]}, "run_times": {"this_property": ["r²SCAN+rVV10 single point with electric field gradients (24 atoms, 48 k-points, spin-polarised): 43 s on 16 vCPUs (AMD EPYC)."]}}